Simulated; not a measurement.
{"material": "TiB₂ on SiGe(001)", "family": "metallic compounds on silicon and germanium", "design": {"semiconductor": "SiGe", "face": "(001)", "contact": "TiB2"}, "name": "TiB₂ on SiGe(001)", "semiconductor": "SiGe", "semiconductor_face": "(001)", "contact": "TiB2", "contact_structure": "AlB₂ type", "contact_space_group": "P6/mmm", "spin": "none, so any magnetic order is left out", "terminating_element": null, "segregated_element": null, "method": "Periodic cells of alternating semiconductor and contact, each with two interfaces and its own orientation of the contact, which takes the strain. The learned potential PET-MAD chose each cell's endings and arrangement. Our DFT code then relaxed all but the semiconductor's middle in r²SCAN (PAW, 480 eV). A barrier joins r²SCAN's Fermi level to the bulk's HSE06 band edges through the electrostatic potential in that middle, with spin–orbit coupling in the valence edge. It and the interface energy are means of the cell's two interfaces. The interface energy is against the bulk semiconductor and the strained contact, whose strain energy is the learned potential's, at the chemical potentials given, which are in the middle of any range that is left free, and against the pure element for any added atoms. That with no reservoir has each cell at the potentials that favour it least, of those that the two crystals allow. A relaxation has settled once its forces are under 0.12 eV/Å and the next step promises under 0.03 eV, or once they are under 0.35 eV/Å and two steps have gained under 0.03 eV.", "check_against_measurements": {"summary": "This method failed its comparison with measurements on such contacts. Against published barriers of 12 compound contacts on Si and Ge, half of them sputtered nitrides and most with one reading, it was 0.30 eV off (root mean square). The difference between two contacts was 0.36 eV off, which is worse than the 0.26 eV of predicting none, and had the right sign in only 7 of 18 pairs that differ by 0.2 eV or more. Three of the nitrides, including the worst miss, had an amorphous layer at the interface, which the calculation lacks, but it fails without them too. SiGe and interface energies are unchecked. So these values are this method's, and aren't known to be a real contact's.", "properties": {}}, "notes": ["every interface is clean and at 0 K; the search lets the outer 3 to 4 Å of each crystal mix, which for a reactive metal can take up most or all of the contact, as that may be only 11 Å thick", "the search is short and can miss the lowest arrangement, and the barriers have no image lowering or band bending", "the k-mesh is shifted to leave out the zone's centre, so states at a band's very edge aren't sampled; a negative barrier means that the Fermi level lies in the band, and its size is rough", "VASP supplied the band edges' small steps from the k-mesh to the true extrema, and the spin–orbit shift", "SiGe is an ordered crystal, which stands for the alloy with equal parts"], "electron_barrier_eV": 0.59, "hole_barrier_eV": 0.45, "hse06_band_gap_eV": 1.03, "interface_energy_J_per_m2": 2.34, "interface_energy_with_no_reservoir_J_per_m2": 4.0, "values_are": "means over the cells", "cells_without_a_result": 0, "barrier_standard_error_eV": 0.08, "barrier_standard_error_is": "from the 0.14 eV by which such a contact's cells usually scatter", "chemical_potentials_against_the_elements_eV": {"Si": 0.01, "Ge": 0.01, "Ti": -1.69, "B": -0.84}, "cells": [{"contact_face": "(10-10)", "contact_strains_percent": [2.5, -3.8], "area_angstrom2": 76.9, "formula": "B80Ge41Si41Ti49", "electron_barrier_eV": 0.52, "hole_barrier_eV": 0.51, "interface_energy_J_per_m2": 2.47, "k_mesh": [4, 4, 1], "largest_force_eV_per_angstrom": 0.096, "relaxation_settled": true, "thickest_mixed_layer_angstrom": 0.6, "contact_atoms": 129, "contact_atoms_over_3.6_angstrom_from_the_semiconductors": 87, "structure_from_the_learned_potential": {"lattice_angstrom": [[3.921, 7.841, 0.0], [-7.841, 3.921, 0.0], [0.539, -4.888, 37.591]], "species": ["Ti", "Ti", "Ti", "Ti", "Ti", "Ti", "Ti", "Ti", "B", "B", "B", "B", "B", "B", "B", "B", "B", "B", "B", "B", "B", "B", "B", "B", "Ti", "Ti", "Ti", "Ti", "Ti", "Ti", "Ti", "Ti", "Si", "Si", "Si", "Ge", "Ti", "Ge", "Ge", "Ge", "Ge", "Si", "Si", "Si", "Si", "Si", "Ge", "Ge", "Ge", "Ge", "Ge", "Si", "Si", "Si", "Si", "Si", "Ge", "Ge", "Ge", "Ge", "Ge", "Si", "Si", "Si", "Si", "Si", "Ge", "Ge", "Ge", "Ge", "Ge", "Si", "Si", "Si", "Si", "Si", "Ge", "Ge", "Ge", "Ge", "Ge", "Si", "Si", "Si", "Si", "Si", "Ge", "Ge", "Ge", "Ge", "Ge", "Si", "Si", "Si", "Si", "Si", "Ge", "Ge", "Ge", "Ge", "Ge", "Si", "Si", "Si", "Si", "Si", "Ge", "Ge", "Ge", "Ge", "Ge", "Ge", "Si", "Si", "Si", "Ti", "Ti", "Ti", "Ti", "Ti", "Ti", "Ti", "Ti", "B", "B", "B", "B", "B", "B", "B", "B", "B", "B", "B", "B", "B", "B", "B", "B", "Ti", "Ti", "Ti", "Ti", "Ti", "Ti", "Ti", "Ti", "B", "B", "B", "B", "B", "B", "B", "B", "B", "B", "B", "B", "B", "B", "B", "B", "Ti", "Ti", "Ti", "Ti", "Ti", "Ti", "Ti", "Ti", "B", "B", "B", "B", "B", "B", "B", "B", "B", "B", "B", "B", "B", "B", "B", "B", "Ti", "Ti", "Ti", "Ti", "Ti", "Ti", "Ti", "Ti", "B", "B", "B", "B", "B", "B", "B", "B", "B", "B", "B", "B", "B", "B", "B", "B"], "cartesian_positions_angstrom": [[-0.14, 6.766, -15.483], [0.836, 3.824, -15.478], [2.795, 7.744, -15.476], [-2.103, 2.843, -15.469], [-1.122, 9.708, -15.462], [-4.065, 8.73, -15.457], [-6.026, 4.806, -15.456], [-3.084, 5.792, -15.445], [0.842, 8.705, -14.593], [-1.112, 4.814, -14.586], [-4.068, 3.822, -14.576], [-3.091, 10.684, -14.575], [-2.089, 7.747, -14.574], [-0.149, 1.854, -14.586], [1.809, 5.799, -14.584], [-5.055, 6.789, -14.572], [-0.618, 8.22, -13.742], [-1.615, 1.373, -13.758], [0.354, 5.303, -13.744], [-4.577, 10.199, -13.741], [-6.525, 6.271, -13.73], [-2.591, 4.316, -13.702], [-3.576, 7.276, -13.676], [-5.526, 3.346, -13.634], [-3.578, 2.297, -12.893], [-2.536, 9.26, -12.883], [-0.599, 3.347, -12.9], [-4.554, 5.319, -12.877], [-7.526, 4.254, -12.86], [2.242, 4.343, -12.854], [-1.543, 6.277, -12.834], [1.308, 7.284, -12.801], [-3.553, 7.452, -11.578], [-2.597, 4.141, -11.582], [-6.578, 6.202, -11.411], [-1.312, 1.434, -11.182], [-5.403, 3.6, -11.008], [-3.98, 10.042, -10.719], [-0.091, 6.546, -10.483], [-0.116, 9.139, -10.408], [-3.818, 5.683, -10.057], [1.926, 5.969, -9.241], [-2.129, 9.776, -9.058], [-6.018, 5.871, -9.057], [-2.133, 1.871, -8.967], [-1.78, 5.922, -8.882], [1.941, 3.982, -7.761], [-5.908, 3.908, -7.641], [-1.896, 3.877, -7.632], [1.996, 7.785, -7.621], [-1.998, 7.881, -7.553], [0.016, 7.845, -6.24], [-3.904, 3.928, -6.269], [-3.987, 7.853, -6.251], [-0.003, -0.011, -6.224], [0.044, 3.914, -6.252], [-3.921, 1.96, -4.852], [-3.921, 5.881, -4.852], [-3.921, 9.802, -4.852], [0.0, 1.96, -4.852], [0.0, 5.881, -4.852], [1.96, 5.881, -3.465], [-1.96, 1.96, -3.465], [-1.96, 5.881, -3.465], [-1.96, 9.802, -3.465], [-5.881, 5.881, -3.465], [1.96, 7.841, -2.079], [-1.96, 3.921, -2.079], [-1.96, 7.841, -2.079], [-5.881, 3.921, -2.079], [1.96, 3.921, -2.079], [-3.921, 7.841, -0.693], [0.0, 0.0, -0.693], [0.0, 3.921, -0.693], [0.0, 7.841, -0.693], [-3.921, 3.921, -0.693], [-3.921, 9.802, 0.693], [0.0, 1.96, 0.693], [0.0, 5.881, 0.693], [-3.921, 1.96, 0.693], [-3.921, 5.881, 0.693], [-1.96, 5.881, 2.079], [-1.96, 9.802, 2.079], [-5.881, 5.881, 2.079], [1.96, 5.881, 2.079], [-1.96, 1.96, 2.079], [-1.96, 7.841, 3.465], [-5.881, 3.921, 3.465], [1.96, 3.921, 3.465], [1.96, 7.841, 3.465], [-1.96, 3.921, 3.465], [0.0, 3.921, 4.852], [0.0, 7.841, 4.852], [-3.921, 3.921, 4.852], [-3.921, 7.841, 4.852], [0.0, 0.0, 4.852], [-0.002, 5.846, 6.24], [-3.923, 1.962, 6.152], [-3.992, 5.908, 6.237], [-3.88, 9.792, 6.277], [0.046, 1.97, 6.332], [-2.016, 5.933, 7.567], [1.958, 5.706, 7.642], [-2.036, 2.077, 7.585], [-1.847, 9.9, 7.633], [-5.827, 5.877, 7.842], [1.813, 7.811, 8.78], [-1.694, 7.879, 8.92], [-2.705, 4.079, 8.9], [-5.44, 3.891, 9.235], [1.781, 3.909, 9.365], [-3.607, 8.743, 10.178], [0.215, 6.792, 10.319], [-1.441, 2.717, 10.365], [3.555, 7.84, 10.326], [-3.559, 3.815, 11.549], [-0.573, 4.79, 11.583], [2.316, 5.774, 11.648], [1.354, 8.717, 11.634], [-2.472, 10.721, 11.631], [0.512, 1.937, 11.665], [-4.55, 6.771, 11.657], [-1.624, 7.76, 11.64], [3.342, 7.763, 12.432], [-2.564, 5.785, 12.44], [0.376, 6.782, 12.459], [-1.565, 2.868, 12.463], [-3.537, 8.732, 12.457], [-0.589, 9.718, 12.458], [-5.465, 4.826, 12.509], [1.379, 3.847, 12.547], [-1.101, 6.273, 13.323], [-3.05, 2.372, 13.326], [1.865, 7.271, 13.333], [-4.005, 5.294, 13.335], [-6.939, 4.332, 13.342], [-2.055, 9.23, 13.336], [-5.002, 8.251, 13.353], [-0.089, 3.359, 13.361], [-4.015, 10.214, 14.204], [-1.073, 1.391, 14.209], [-2.059, 4.325, 14.218], [-0.103, 8.247, 14.216], [-3.044, 7.264, 14.218], [0.881, 5.316, 14.232], [-4.993, 3.346, 14.231], [-5.969, 6.291, 14.254], [-2.059, 9.23, 15.112], [-1.081, 6.286, 15.107], [1.865, 7.273, 15.107], [-4.993, 8.256, 15.126], [-4.01, 5.304, 15.121], [-3.038, 2.369, 15.108], [-0.101, 3.352, 15.125], [-6.958, 4.326, 15.116], [-3.526, 8.742, 15.986], [-2.546, 5.797, 15.986], [0.391, 6.782, 15.98], [1.373, 3.843, 15.991], [-5.485, 4.816, 15.988], [-0.586, 9.719, 15.983], [-1.57, 2.859, 15.985], [3.334, 7.76, 15.982], [-4.505, 6.779, 16.86], [-3.525, 3.837, 16.86], [-0.587, 4.821, 16.859], [0.394, 1.878, 16.858], [-2.546, 10.699, 16.858], [-1.567, 7.759, 16.856], [1.374, 8.74, 16.855], [2.354, 5.803, 16.857], [-3.525, 8.741, 17.738], [-2.545, 5.799, 17.739], [0.393, 6.781, 17.736], [1.374, 3.84, 17.74], [-5.486, 4.817, 17.739], [-0.585, 9.718, 17.738], [-1.568, 2.858, 17.738], [3.333, 7.76, 17.737], [-4.996, 8.251, 18.608], [-4.015, 5.308, 18.611], [-1.075, 6.29, 18.611], [-0.098, 3.349, 18.61], [-6.959, 4.328, 18.608], [-2.055, 9.229, 18.611], [-3.037, 2.368, 18.613], [1.862, 7.27, 18.611], [-5.976, 6.289, 19.483], [-4.995, 3.348, 19.487], [-2.056, 4.329, 19.489], [-1.078, 1.389, 19.487], [-4.017, 10.211, 19.487], [-3.035, 7.269, 19.485], [-0.094, 8.251, 19.492], [0.884, 5.311, 19.488], [-4.996, 8.249, 20.359], [-4.015, 5.308, 20.363], [-1.075, 6.291, 20.366], [-0.098, 3.349, 20.361], [-6.958, 4.33, 20.359], [-2.054, 9.228, 20.365], [-3.036, 2.37, 20.368], [1.862, 7.272, 20.366], [1.375, 3.835, 21.222], [-5.487, 4.819, 21.225], [-2.542, 5.801, 21.237], [-1.567, 2.858, 21.239], [3.332, 7.762, 21.231], [-3.525, 8.737, 21.227], [-0.583, 9.723, 21.241], [0.392, 6.782, 21.243]]}, "structure_relaxed_in_r2scan": {"lattice_angstrom": [[3.921, 7.841, 0.0], [-7.841, 3.921, 0.0], [0.541, -4.87, 37.588]], "species": ["Ti", "Ti", "Ti", "Ti", "Ti", "Ti", "Ti", "Ti", "B", "B", "B", "B", "B", "B", "B", "B", "B", "B", "B", "B", "B", "B", "B", "B", "Ti", "Ti", "Ti", "Ti", "Ti", "Ti", "Ti", "Ti", "Si", "Si", "Si", "Ge", "Ti", "Ge", "Ge", "Ge", "Ge", "Si", "Si", "Si", "Si", "Si", "Ge", "Ge", "Ge", "Ge", "Ge", "Si", "Si", "Si", "Si", "Si", "Ge", "Ge", "Ge", "Ge", "Ge", "Si", "Si", "Si", "Si", "Si", "Ge", "Ge", "Ge", "Ge", "Ge", "Si", "Si", "Si", "Si", "Si", "Ge", "Ge", "Ge", "Ge", "Ge", "Si", "Si", "Si", "Si", "Si", "Ge", "Ge", "Ge", "Ge", "Ge", "Si", "Si", "Si", "Si", "Si", "Ge", "Ge", "Ge", "Ge", "Ge", "Si", "Si", "Si", "Si", "Si", "Ge", "Ge", "Ge", "Ge", "Ge", "Ge", "Si", "Si", "Si", "Ti", "Ti", "Ti", "Ti", "Ti", "Ti", "Ti", "Ti", "B", "B", "B", "B", "B", "B", "B", "B", "B", "B", "B", "B", "B", "B", "B", "B", "Ti", "Ti", "Ti", "Ti", "Ti", "Ti", "Ti", "Ti", "B", "B", "B", "B", "B", "B", "B", "B", "B", "B", "B", "B", "B", "B", "B", "B", "Ti", "Ti", "Ti", "Ti", "Ti", "Ti", "Ti", "Ti", "B", "B", "B", "B", "B", "B", "B", "B", "B", "B", "B", "B", "B", "B", "B", "B", "Ti", "Ti", "Ti", "Ti", "Ti", "Ti", "Ti", "Ti", "B", "B", "B", "B", "B", "B", "B", "B", "B", "B", "B", "B", "B", "B", "B", "B"], "cartesian_positions_angstrom": [[-0.143, 6.756, -15.454], [0.826, 3.82, -15.456], [2.792, 7.734, -15.452], [-2.101, 2.83, -15.454], [-1.126, 9.695, -15.448], [-4.076, 8.721, -15.441], [-6.034, 4.794, -15.437], [-3.088, 5.781, -15.439], [0.842, 8.706, -14.582], [-1.128, 4.807, -14.573], [-4.069, 3.812, -14.553], [-3.087, 10.674, -14.556], [-2.101, 7.734, -14.559], [-0.148, 1.846, -14.581], [1.804, 5.787, -14.573], [-5.058, 6.775, -14.558], [-0.628, 8.221, -13.723], [-1.612, 1.359, -13.759], [0.347, 5.279, -13.724], [-4.586, 10.192, -13.723], [-6.531, 6.255, -13.71], [-2.606, 4.303, -13.695], [-3.583, 7.265, -13.675], [-5.529, 3.334, -13.616], [-3.568, 2.295, -12.858], [-2.549, 9.237, -12.872], [-0.62, 3.334, -12.884], [-4.555, 5.317, -12.858], [-7.545, 4.242, -12.843], [2.233, 4.319, -12.854], [-1.534, 6.268, -12.819], [1.29, 7.276, -12.814], [-3.531, 7.421, -11.57], [-2.59, 4.181, -11.58], [-6.582, 6.194, -11.421], [-1.394, 1.429, -11.23], [-5.377, 3.548, -10.984], [-3.958, 10.047, -10.698], [-0.097, 6.635, -10.435], [-0.085, 9.16, -10.334], [-3.866, 5.668, -10.025], [1.922, 5.976, -9.219], [-2.135, 9.771, -9.005], [-6.048, 5.904, -9.047], [-2.043, 1.889, -8.961], [-1.798, 5.918, -8.904], [1.938, 3.998, -7.739], [-5.904, 3.93, -7.645], [-1.886, 3.894, -7.628], [2.008, 7.794, -7.616], [-1.998, 7.86, -7.544], [0.023, 7.842, -6.239], [-3.902, 3.928, -6.276], [-3.984, 7.853, -6.243], [0.009, -0.011, -6.218], [0.043, 3.921, -6.238], [-3.921, 1.96, -4.852], [-3.921, 5.881, -4.852], [-3.921, 9.802, -4.852], [0.0, 1.96, -4.852], [0.0, 5.881, -4.852], [1.96, 5.881, -3.465], [-1.96, 1.96, -3.465], [-1.96, 5.881, -3.465], [-1.96, 9.802, -3.465], [-5.881, 5.881, -3.465], [1.96, 7.841, -2.079], [-1.96, 3.921, -2.079], [-1.96, 7.841, -2.079], [-5.881, 3.921, -2.079], [1.96, 3.921, -2.079], [-3.921, 7.841, -0.693], [0.0, 0.0, -0.693], [0.0, 3.921, -0.693], [0.0, 7.841, -0.693], [-3.921, 3.921, -0.693], [-3.921, 9.802, 0.693], [0.0, 1.96, 0.693], [0.0, 5.881, 0.693], [-3.921, 1.96, 0.693], [-3.921, 5.881, 0.693], [-1.96, 5.881, 2.079], [-1.96, 9.802, 2.079], [-5.881, 5.881, 2.079], [1.96, 5.881, 2.079], [-1.96, 1.96, 2.079], [-1.96, 7.841, 3.465], [-5.881, 3.921, 3.465], [1.96, 3.921, 3.465], [1.96, 7.841, 3.465], [-1.96, 3.921, 3.465], [0.0, 3.921, 4.852], [0.0, 7.841, 4.852], [-3.921, 3.921, 4.852], [-3.921, 7.841, 4.852], [0.0, 0.0, 4.852], [0.009, 5.851, 6.24], [-3.936, 1.95, 6.129], [-3.973, 5.901, 6.231], [-3.876, 9.796, 6.262], [0.057, 1.962, 6.323], [-2.001, 5.908, 7.57], [1.974, 5.72, 7.632], [-2.041, 2.027, 7.529], [-1.848, 9.845, 7.613], [-5.801, 5.834, 7.828], [1.782, 7.808, 8.803], [-1.754, 7.851, 8.947], [-2.686, 4.002, 8.846], [-5.321, 3.818, 9.184], [1.843, 3.924, 9.344], [-3.59, 8.799, 10.23], [0.209, 6.803, 10.338], [-1.472, 2.719, 10.413], [3.52, 7.902, 10.353], [-3.566, 3.827, 11.581], [-0.583, 4.817, 11.611], [2.3, 5.777, 11.657], [1.341, 8.736, 11.655], [-2.452, 10.765, 11.597], [0.483, 1.967, 11.694], [-4.542, 6.774, 11.679], [-1.631, 7.77, 11.648], [3.327, 7.776, 12.439], [-2.57, 5.794, 12.458], [0.373, 6.791, 12.454], [-1.577, 2.881, 12.485], [-3.535, 8.747, 12.478], [-0.594, 9.728, 12.48], [-5.479, 4.854, 12.519], [1.366, 3.869, 12.55], [-1.098, 6.294, 13.329], [-3.054, 2.387, 13.345], [1.856, 7.278, 13.333], [-4.012, 5.305, 13.354], [-6.951, 4.344, 13.343], [-2.061, 9.248, 13.344], [-5.003, 8.262, 13.359], [-0.104, 3.379, 13.375], [-4.018, 10.22, 14.21], [-1.077, 1.404, 14.217], [-2.066, 4.345, 14.221], [-0.111, 8.263, 14.224], [-3.052, 7.272, 14.219], [0.875, 5.324, 14.242], [-5.0, 3.362, 14.232], [-5.976, 6.302, 14.252], [-2.065, 9.24, 15.112], [-1.086, 6.302, 15.109], [1.86, 7.284, 15.104], [-4.996, 8.266, 15.127], [-4.016, 5.313, 15.125], [-3.043, 2.383, 15.115], [-0.109, 3.364, 15.13], [-6.964, 4.332, 15.114], [-3.529, 8.752, 15.989], [-2.549, 5.808, 15.99], [0.388, 6.79, 15.984], [1.37, 3.854, 15.993], [-5.489, 4.825, 15.99], [-0.593, 9.73, 15.987], [-1.573, 2.869, 15.99], [3.329, 7.769, 15.982], [-4.508, 6.789, 16.864], [-3.529, 3.848, 16.866], [-0.594, 4.832, 16.866], [0.386, 1.887, 16.864], [-2.553, 10.707, 16.864], [-1.572, 7.768, 16.859], [1.372, 8.748, 16.858], [2.352, 5.812, 16.864], [-3.53, 8.749, 17.746], [-2.55, 5.81, 17.748], [0.388, 6.792, 17.744], [1.37, 3.85, 17.748], [-5.49, 4.824, 17.746], [-0.59, 9.726, 17.747], [-1.572, 2.868, 17.748], [3.329, 7.767, 17.744], [-5.0, 8.26, 18.617], [-4.018, 5.316, 18.62], [-1.077, 6.298, 18.622], [-0.101, 3.358, 18.619], [-6.962, 4.34, 18.616], [-2.058, 9.238, 18.619], [-3.039, 2.376, 18.619], [1.859, 7.279, 18.62], [-5.979, 6.297, 19.496], [-4.998, 3.358, 19.5], [-2.058, 4.337, 19.505], [-1.083, 1.396, 19.5], [-4.021, 10.219, 19.497], [-3.037, 7.278, 19.501], [-0.099, 8.258, 19.505], [0.878, 5.318, 19.501], [-4.999, 8.256, 20.372], [-4.019, 5.317, 20.378], [-1.077, 6.298, 20.383], [-0.099, 3.357, 20.375], [-6.962, 4.338, 20.373], [-2.057, 9.236, 20.379], [-3.039, 2.379, 20.379], [1.859, 7.278, 20.381], [1.373, 3.843, 21.24], [-5.49, 4.827, 21.242], [-2.544, 5.808, 21.256], [-1.571, 2.867, 21.254], [3.327, 7.77, 21.249], [-3.526, 8.745, 21.239], [-0.587, 9.731, 21.256], [0.391, 6.787, 21.262]]}}, {"contact_face": "(0001)", "contact_strains_percent": [5.8, 1.8], "area_angstrom2": 76.9, "formula": "B72Ge37Si37Ti45", "electron_barrier_eV": 0.55, "hole_barrier_eV": 0.48, "interface_energy_J_per_m2": 2.25, "rough_electron_barriers_at_the_semiconductors_upper_and_lower_faces_from_the_field_in_its_middle_eV": [0.64, 0.46], "depth_of_the_deepest_atom_whose_bonding_differs_from_the_bulks_angstrom": 4.3, "k_mesh": [6, 2, 1], "largest_force_eV_per_angstrom": 0.085, "relaxation_settled": true, "thickest_mixed_layer_angstrom": 0.0, "contact_atoms": 117, "contact_atoms_over_3.6_angstrom_from_the_semiconductors": 91, "structure_from_the_learned_potential": {"lattice_angstrom": [[3.921, 3.921, 0.0], [-11.762, 7.841, 0.0], [-3.853, 1.981, 34.655]], "species": ["Ti", "Ti", "Ti", "Ti", "Ti", "Ti", "Ti", "Ti", "Ti", "B", "B", "B", "B", "B", "B", "B", "B", "B", "B", "B", "B", "B", "B", "B", "B", "B", "B", "Ti", "Ti", "Ti", "Ti", "Ti", "Ti", "Ti", "Ti", "Ti", "Ge", "Si", "Si", "Si", "Ge", "Ge", "Ge", "Ge", "Ge", "Ge", "Ge", "Si", "Si", "Si", "Si", "Si", "Ge", "Ge", "Ge", "Ge", "Ge", "Si", "Si", "Si", "Si", "Si", "Ge", "Ge", "Ge", "Ge", "Ge", "Si", "Si", "Si", "Si", "Si", "Ge", "Ge", "Ge", "Ge", "Ge", "Si", "Si", "Si", "Si", "Si", "Ge", "Ge", "Ge", "Ge", "Ge", "Si", "Si", "Si", "Si", "Si", "Ge", "Ge", "Ge", "Ge", "Ge", "Si", "Si", "Si", "Si", "Si", "Si", "Si", "Ge", "Ge", "Si", "Ge", "Si", "Ge", "Ti", "Ti", "Ti", "Ti", "Ti", "Ti", "Ti", "Ti", "Ti", "B", "B", "B", "B", "B", "B", "B", "B", "B", "B", "B", "B", "B", "B", "B", "B", "B", "B", "Ti", "Ti", "Ti", "Ti", "Ti", "Ti", "Ti", "Ti", "Ti", "B", "B", "B", "B", "B", "B", "B", "B", "B", "B", "B", "B", "B", "B", "B", "B", "B", "B", "Ti", "Ti", "Ti", "Ti", "Ti", "Ti", "Ti", "Ti", "Ti", "B", "B", "B", "B", "B", "B", "B", "B", "B", "B", "B", "B", "B", "B", "B", "B", "B", "B"], "cartesian_positions_angstrom": [[-4.575, 6.802, -14.034], [-7.629, 5.935, -14.035], [-6.763, 8.989, -14.032], [-1.52, 7.674, -14.023], [-9.808, 8.118, -14.026], [-8.932, 11.172, -14.02], [-2.394, 4.626, -14.015], [-0.217, 2.459, -14.017], [0.652, 5.51, -14.01], [-5.88, 5.485, -12.454], [-6.33, 7.243, -12.447], [-5.02, 8.56, -12.441], [-2.827, 6.377, -12.452], [-5.46, 10.285, -12.447], [-3.264, 8.111, -12.427], [-10.222, 9.861, -12.44], [-8.069, 7.676, -12.422], [-4.147, 5.05, -12.406], [-8.504, 9.419, -12.428], [2.399, 5.086, -12.428], [-0.648, 4.2, -12.412], [-11.535, 8.556, -12.4], [-7.192, 10.728, -12.409], [1.095, 3.774, -12.4], [-3.709, 3.325, -12.396], [-1.094, 5.948, -12.39], [-1.96, 2.888, -12.381], [-4.592, 6.809, -10.997], [-7.594, 5.931, -10.962], [-8.938, 11.206, -10.917], [-6.789, 8.975, -10.923], [-2.379, 4.653, -10.902], [-0.135, 2.451, -10.895], [-1.582, 7.667, -10.8], [0.605, 5.507, -10.857], [-9.788, 8.071, -10.87], [-5.264, 9.865, -8.99], [-3.203, 6.156, -9.019], [-5.846, 5.962, -8.916], [-9.784, 9.807, -8.981], [-1.506, 1.561, -8.958], [-0.698, 4.039, -8.75], [-3.266, 3.485, -8.658], [-9.74, 7.848, -7.614], [-5.959, 7.946, -7.593], [-2.169, 7.849, -7.579], [2.16, 3.737, -7.363], [0.177, -0.031, -6.14], [-4.058, 7.871, -6.18], [-7.851, 7.88, -6.206], [0.016, 3.938, -6.351], [-4.033, 3.858, -6.347], [0.0, 1.96, -4.852], [-7.841, 5.881, -4.852], [-7.841, 9.802, -4.852], [0.0, 5.881, -4.852], [-3.921, 5.881, -4.852], [-5.881, 9.802, -3.465], [-1.96, 5.881, -3.465], [-5.881, 5.881, -3.465], [1.96, 1.96, -3.465], [-1.96, 1.96, -3.465], [-9.802, 7.841, -2.079], [-5.881, 3.921, -2.079], [-5.881, 7.841, -2.079], [1.96, 3.921, -2.079], [-1.96, 3.921, -2.079], [-3.921, 7.841, -0.693], [0.0, 3.921, -0.693], [-3.921, 3.921, -0.693], [-7.841, 7.841, -0.693], [0.0, 0.0, -0.693], [-7.841, 5.881, 0.693], [0.0, 5.881, 0.693], [-3.921, 5.881, 0.693], [-7.841, 9.802, 0.693], [0.0, 1.96, 0.693], [-1.96, 5.881, 2.079], [1.96, 1.96, 2.079], [-1.96, 1.96, 2.079], [-5.881, 5.881, 2.079], [-5.881, 9.802, 2.079], [-5.881, 3.921, 3.465], [1.96, 3.921, 3.465], [-1.96, 3.921, 3.465], [-5.881, 7.841, 3.465], [-9.802, 7.841, 3.465], [0.0, 3.921, 4.852], [-7.841, 7.841, 4.852], [0.0, 0.0, 4.852], [-3.921, 3.921, 4.852], [-3.921, 7.841, 4.852], [0.131, 5.889, 6.163], [-7.916, 9.777, 6.117], [-0.06, 1.973, 6.214], [-3.959, 5.911, 6.329], [-7.816, 5.836, 6.372], [-1.849, 5.903, 7.413], [-9.812, 9.599, 7.518], [-6.002, 9.77, 7.46], [-1.956, 2.086, 7.809], [-4.702, 5.848, 8.823], [-1.649, 7.505, 9.066], [-7.243, 5.339, 8.929], [0.57, 4.51, 9.181], [-5.968, 8.073, 9.077], [-2.088, 4.157, 8.955], [-9.695, 7.688, 8.997], [0.042, 1.619, 9.247], [2.805, 3.094, 9.237], [-3.304, 7.475, 11.005], [-4.035, 4.45, 11.011], [-1.906, 2.234, 11.05], [-5.321, 9.711, 11.065], [-1.01, 5.345, 11.08], [-8.419, 8.82, 11.092], [0.293, 0.058, 11.178], [1.127, 3.071, 11.229], [-6.261, 6.591, 11.092], [-3.641, 2.701, 12.574], [-2.774, 5.752, 12.563], [-4.515, 6.174, 12.589], [-1.466, 7.063, 12.594], [-5.822, 4.859, 12.567], [-0.614, 3.56, 12.613], [-2.334, 4.004, 12.601], [2.448, 4.433, 12.631], [-7.11, 10.089, 12.616], [0.71, 4.879, 12.643], [-6.676, 8.363, 12.612], [-7.984, 7.053, 12.596], [-4.951, 7.921, 12.592], [-7.558, 5.299, 12.606], [1.595, 1.367, 12.654], [-9.712, 7.485, 12.643], [-0.176, 1.81, 12.68], [2.904, 2.682, 12.676], [-4.078, 4.439, 14.196], [-1.036, 5.314, 14.207], [-3.205, 7.484, 14.197], [-1.909, 2.263, 14.226], [-6.247, 6.607, 14.204], [-5.37, 9.656, 14.215], [1.145, 3.128, 14.242], [0.284, 0.071, 14.242], [-8.418, 8.783, 14.231], [-7.121, 10.091, 15.825], [-7.992, 7.041, 15.819], [2.454, 4.433, 15.828], [1.587, 1.38, 15.831], [-3.647, 2.694, 15.813], [-0.598, 3.564, 15.822], [-5.818, 4.867, 15.809], [-2.773, 5.741, 15.808], [-4.944, 7.914, 15.813], [-9.731, 7.481, 15.827], [-6.68, 8.352, 15.819], [-0.156, 1.822, 15.832], [2.898, 2.691, 15.832], [-2.335, 4.004, 15.815], [0.713, 4.875, 15.824], [-4.508, 6.178, 15.811], [-1.461, 7.053, 15.811], [-7.553, 5.304, 15.816], [0.282, 0.076, 17.429], [-8.426, 8.786, 17.426], [-1.901, 2.26, 17.426], [1.15, 3.129, 17.429], [-4.076, 4.437, 17.421], [-1.029, 5.31, 17.423], [-6.248, 6.609, 17.423], [-3.201, 7.484, 17.422], [-5.376, 9.657, 17.425], [-7.123, 10.091, 19.028], [-7.993, 7.041, 19.031], [2.455, 4.433, 19.026], [1.586, 1.381, 19.026], [-3.642, 2.694, 19.031], [-0.596, 3.564, 19.028], [-5.816, 4.868, 19.034], [-2.769, 5.742, 19.033], [-4.945, 7.914, 19.033], [-9.733, 7.48, 19.026], [-6.682, 8.352, 19.028], [-0.155, 1.823, 19.029], [2.897, 2.691, 19.027], [-2.331, 4.004, 19.029], [0.717, 4.875, 19.03], [-4.506, 6.179, 19.031], [-1.459, 7.053, 19.031], [-7.553, 5.305, 19.032]]}, "structure_relaxed_in_r2scan": {"lattice_angstrom": [[3.921, 3.921, 0.0], [-11.762, 7.841, 0.0], [-3.85, 1.987, 34.606]], "species": ["Ti", "Ti", "Ti", "Ti", "Ti", "Ti", "Ti", "Ti", "Ti", "B", "B", "B", "B", "B", "B", "B", "B", "B", "B", "B", "B", "B", "B", "B", "B", "B", "B", "Ti", "Ti", "Ti", "Ti", "Ti", "Ti", "Ti", "Ti", "Ti", "Ge", "Si", "Si", "Si", "Ge", "Ge", "Ge", "Ge", "Ge", "Ge", "Ge", "Si", "Si", "Si", "Si", "Si", "Ge", "Ge", "Ge", "Ge", "Ge", "Si", "Si", "Si", "Si", "Si", "Ge", "Ge", "Ge", "Ge", "Ge", "Si", "Si", "Si", "Si", "Si", "Ge", "Ge", "Ge", "Ge", "Ge", "Si", "Si", "Si", "Si", "Si", "Ge", "Ge", "Ge", "Ge", "Ge", "Si", "Si", "Si", "Si", "Si", "Ge", "Ge", "Ge", "Ge", "Ge", "Si", "Si", "Si", "Si", "Si", "Si", "Si", "Ge", "Ge", "Si", "Ge", "Si", "Ge", "Ti", "Ti", "Ti", "Ti", "Ti", "Ti", "Ti", "Ti", "Ti", "B", "B", "B", "B", "B", "B", "B", "B", "B", "B", "B", "B", "B", "B", "B", "B", "B", "B", "Ti", "Ti", "Ti", "Ti", "Ti", "Ti", "Ti", "Ti", "Ti", "B", "B", "B", "B", "B", "B", "B", "B", "B", "B", "B", "B", "B", "B", "B", "B", "B", "B", "Ti", "Ti", "Ti", "Ti", "Ti", "Ti", "Ti", "Ti", "Ti", "B", "B", "B", "B", "B", "B", "B", "B", "B", "B", "B", "B", "B", "B", "B", "B", "B", "B"], "cartesian_positions_angstrom": [[-4.576, 6.787, -14.027], [-7.632, 5.921, -14.022], [-6.766, 8.974, -14.014], [-1.522, 7.661, -14.009], [-9.805, 8.1, -14.011], [-8.931, 11.157, -14.008], [-2.392, 4.614, -14.008], [-0.218, 2.444, -14.008], [0.654, 5.498, -13.995], [-5.875, 5.474, -12.443], [-6.334, 7.22, -12.43], [-5.021, 8.541, -12.426], [-2.824, 6.36, -12.434], [-5.464, 10.265, -12.428], [-3.264, 8.092, -12.427], [-10.224, 9.851, -12.424], [-8.076, 7.659, -12.401], [-4.145, 5.032, -12.405], [-8.51, 9.401, -12.413], [2.4, 5.074, -12.412], [-0.648, 4.187, -12.399], [-11.538, 8.542, -12.4], [-7.193, 10.714, -12.4], [1.095, 3.759, -12.393], [-3.705, 3.315, -12.39], [-1.092, 5.928, -12.388], [-1.959, 2.88, -12.38], [-4.582, 6.782, -11.002], [-7.596, 5.901, -10.956], [-8.926, 11.18, -10.923], [-6.783, 8.969, -10.912], [-2.386, 4.648, -10.889], [-0.15, 2.434, -10.901], [-1.583, 7.644, -10.81], [0.616, 5.497, -10.846], [-9.805, 8.074, -10.874], [-5.298, 9.892, -8.986], [-3.21, 6.214, -9.018], [-5.862, 5.997, -8.899], [-9.833, 9.809, -8.97], [-1.471, 1.541, -8.94], [-0.669, 4.046, -8.757], [-3.237, 3.496, -8.645], [-9.741, 7.867, -7.609], [-5.991, 7.97, -7.578], [-2.189, 7.872, -7.575], [2.175, 3.71, -7.353], [0.185, -0.035, -6.128], [-4.078, 7.878, -6.182], [-7.87, 7.881, -6.189], [0.044, 3.937, -6.345], [-4.056, 3.86, -6.347], [0.0, 1.96, -4.852], [-7.841, 5.881, -4.852], [-7.841, 9.802, -4.852], [0.0, 5.881, -4.852], [-3.921, 5.881, -4.852], [-5.881, 9.802, -3.465], [-1.96, 5.881, -3.465], [-5.881, 5.881, -3.465], [1.96, 1.96, -3.465], [-1.96, 1.96, -3.465], [-9.802, 7.841, -2.079], [-5.881, 3.921, -2.079], [-5.881, 7.841, -2.079], [1.96, 3.921, -2.079], [-1.96, 3.921, -2.079], [-3.921, 7.841, -0.693], [0.0, 3.921, -0.693], [-3.921, 3.921, -0.693], [-7.841, 7.841, -0.693], [0.0, 0.0, -0.693], [-7.841, 5.881, 0.693], [0.0, 5.881, 0.693], [-3.921, 5.881, 0.693], [-7.841, 9.802, 0.693], [0.0, 1.96, 0.693], [-1.96, 5.881, 2.079], [1.96, 1.96, 2.079], [-1.96, 1.96, 2.079], [-5.881, 5.881, 2.079], [-5.881, 9.802, 2.079], [-5.881, 3.921, 3.465], [1.96, 3.921, 3.465], [-1.96, 3.921, 3.465], [-5.881, 7.841, 3.465], [-9.802, 7.841, 3.465], [0.0, 3.921, 4.852], [-7.841, 7.841, 4.852], [0.0, 0.0, 4.852], [-3.921, 3.921, 4.852], [-3.921, 7.841, 4.852], [0.159, 5.894, 6.174], [-7.938, 9.779, 6.102], [-0.049, 1.986, 6.213], [-3.972, 5.916, 6.33], [-7.817, 5.845, 6.378], [-1.851, 5.935, 7.378], [-9.812, 9.609, 7.514], [-6.02, 9.764, 7.435], [-1.909, 2.11, 7.842], [-4.706, 5.858, 8.843], [-1.672, 7.538, 9.045], [-7.276, 5.336, 8.958], [0.537, 4.547, 9.206], [-6.012, 8.108, 9.085], [-2.049, 4.217, 8.945], [-9.695, 7.662, 9.015], [0.131, 1.568, 9.264], [2.797, 3.102, 9.249], [-3.254, 7.48, 11.071], [-4.036, 4.439, 11.03], [-1.906, 2.216, 11.078], [-5.323, 9.678, 11.1], [-0.996, 5.313, 11.13], [-8.415, 8.792, 11.103], [0.295, 0.041, 11.211], [1.135, 3.074, 11.249], [-6.254, 6.583, 11.102], [-3.636, 2.689, 12.605], [-2.768, 5.736, 12.587], [-4.503, 6.165, 12.612], [-1.457, 7.053, 12.616], [-5.809, 4.854, 12.602], [-0.608, 3.543, 12.644], [-2.331, 3.99, 12.618], [2.455, 4.42, 12.664], [-7.109, 10.07, 12.641], [0.721, 4.87, 12.666], [-6.668, 8.342, 12.629], [-7.98, 7.036, 12.62], [-4.943, 7.907, 12.618], [-7.543, 5.295, 12.632], [1.599, 1.354, 12.677], [-9.709, 7.472, 12.662], [-0.162, 1.799, 12.692], [2.906, 2.667, 12.687], [-4.072, 4.429, 14.216], [-1.03, 5.305, 14.225], [-3.196, 7.474, 14.219], [-1.904, 2.251, 14.244], [-6.24, 6.6, 14.226], [-5.367, 9.646, 14.232], [1.153, 3.114, 14.268], [0.289, 0.059, 14.262], [-8.415, 8.773, 14.245], [-7.117, 10.081, 15.832], [-7.986, 7.034, 15.826], [2.458, 4.424, 15.834], [1.591, 1.37, 15.836], [-3.641, 2.686, 15.822], [-0.592, 3.556, 15.831], [-5.813, 4.858, 15.817], [-2.767, 5.733, 15.817], [-4.938, 7.906, 15.821], [-9.727, 7.472, 15.834], [-6.676, 8.344, 15.827], [-0.152, 1.813, 15.837], [2.903, 2.681, 15.838], [-2.331, 3.997, 15.824], [0.717, 4.867, 15.832], [-4.502, 6.17, 15.818], [-1.456, 7.045, 15.821], [-7.548, 5.296, 15.824], [0.285, 0.068, 17.421], [-8.424, 8.778, 17.417], [-1.896, 2.25, 17.418], [1.153, 3.12, 17.418], [-4.071, 4.429, 17.413], [-1.024, 5.302, 17.415], [-6.243, 6.602, 17.415], [-3.198, 7.476, 17.414], [-5.373, 9.649, 17.416], [-7.12, 10.084, 19.004], [-7.989, 7.034, 19.005], [2.458, 4.424, 19.005], [1.589, 1.372, 19.004], [-3.638, 2.687, 19.006], [-0.592, 3.556, 19.006], [-5.812, 4.861, 19.008], [-2.765, 5.736, 19.01], [-4.94, 7.907, 19.009], [-9.731, 7.474, 19.004], [-6.679, 8.345, 19.003], [-0.153, 1.814, 19.006], [2.899, 2.684, 19.003], [-2.329, 3.997, 19.006], [0.72, 4.866, 19.006], [-4.502, 6.173, 19.008], [-1.455, 7.046, 19.009], [-7.549, 5.299, 19.008]]}}, {"contact_face": "(0001)", "contact_strains_percent": [1.9, -4.8], "area_angstrom2": 92.2, "formula": "B96Ge48Si46Ti60", "electron_barrier_eV": 0.68, "hole_barrier_eV": 0.35, "interface_energy_J_per_m2": 2.32, "depth_of_the_deepest_atom_whose_bonding_differs_from_the_bulks_angstrom": 4.1, "k_mesh": [4, 4, 1], "largest_force_eV_per_angstrom": 0.061, "relaxation_settled": true, "thickest_mixed_layer_angstrom": 0.0, "contact_atoms": 156, "contact_atoms_over_3.6_angstrom_from_the_semiconductors": 128, "structure_from_the_learned_potential": {"lattice_angstrom": [[3.921, 7.841, 0.0], [-7.841, 7.841, 0.0], [0.672, -5.574, 36.203]], "species": ["Ti", "Ti", "Ti", "Ti", "Ti", "Ti", "Ti", "Ti", "Ti", "Ti", "Ti", "Ti", "B", "B", "B", "B", "B", "B", "B", "B", "B", "B", "B", "B", "B", "B", "B", "B", "B", "B", "B", "B", "B", "B", "B", "B", "Ti", "Ti", "Ti", "Ti", "Ti", "Ti", "Ti", "Ti", "Ti", "Ti", "Ti", "Ti", "Si", "Si", "Si", "Ge", "Ge", "Si", "Ge", "Ge", "Ge", "Si", "Si", "Ge", "Ge", "Ge", "Ge", "Ge", "Ge", "Si", "Si", "Si", "Si", "Si", "Si", "Ge", "Ge", "Ge", "Ge", "Ge", "Ge", "Si", "Si", "Si", "Si", "Si", "Si", "Ge", "Ge", "Ge", "Ge", "Ge", "Ge", "Si", "Si", "Si", "Si", "Si", "Si", "Ge", "Ge", "Ge", "Ge", "Ge", "Ge", "Si", "Si", "Si", "Si", "Si", "Si", "Ge", "Ge", "Ge", "Ge", "Ge", "Ge", "Si", "Si", "Si", "Si", "Si", "Si", "Ge", "Ge", "Ge", "Ge", "Ge", "Ge", "Si", "Si", "Si", "Si", "Si", "Si", "Ge", "Ge", "Ge", "Ge", "Ge", "Ge", "Si", "Si", "Ge", "Si", "Si", "Ti", "Ti", "Ti", "Ti", "Ti", "Ti", "Ti", "Ti", "Ti", "Ti", "Ti", "Ti", "B", "B", "B", "B", "B", "B", "B", "B", "B", "B", "B", "B", "B", "B", "B", "B", "B", "B", "B", "B", "B", "B", "B", "B", "Ti", "Ti", "Ti", "Ti", "Ti", "Ti", "Ti", "Ti", "Ti", "Ti", "Ti", "Ti", "B", "B", "B", "B", "B", "B", "B", "B", "B", "B", "B", "B", "B", "B", "B", "B", "B", "B", "B", "B", "B", "B", "B", "B", "Ti", "Ti", "Ti", "Ti", "Ti", "Ti", "Ti", "Ti", "Ti", "Ti", "Ti", "Ti", "B", "B", "B", "B", "B", "B", "B", "B", "B", "B", "B", "B", "B", "B", "B", "B", "B", "B", "B", "B", "B", "B", "B", "B"], "cartesian_positions_angstrom": [[-2.869, 7.49, -14.988], [-1.561, 10.103, -14.986], [-1.222, 4.875, -14.979], [-4.173, 4.871, -14.986], [0.089, 7.496, -14.973], [-4.511, 10.104, -14.965], [-3.2, 12.718, -14.963], [1.395, 10.1, -14.97], [-5.814, 7.491, -14.963], [1.717, 4.882, -14.952], [0.41, 2.259, -14.95], [3.024, 7.493, -14.941], [-1.454, 8.363, -13.397], [-3.098, 10.966, -13.379], [-4.275, 6.605, -13.394], [0.189, 5.765, -13.373], [-1.328, 6.629, -13.377], [-2.979, 9.234, -13.371], [-2.642, 4.005, -13.386], [-2.766, 5.736, -13.38], [-4.408, 8.351, -13.351], [-0.148, 10.966, -13.376], [-1.657, 11.834, -13.369], [-1.773, 13.571, -13.36], [-0.02, 9.242, -13.366], [0.316, 4.017, -13.33], [-1.112, 3.131, -13.353], [-4.612, 11.848, -13.323], [1.812, 3.13, -13.314], [-5.912, 9.237, -13.309], [-3.295, 14.463, -13.328], [1.5, 8.368, -13.325], [1.615, 6.646, -13.3], [-0.989, 1.393, -13.312], [3.112, 5.753, -13.299], [0.509, 0.515, -13.291], [-2.879, 7.474, -11.874], [-1.223, 4.885, -11.875], [-3.16, 12.689, -11.837], [0.035, 7.561, -11.785], [-1.594, 10.065, -11.788], [-5.753, 7.4, -11.757], [1.411, 10.151, -11.785], [-4.463, 10.078, -11.717], [1.642, 4.958, -11.682], [-4.147, 4.822, -11.746], [0.386, 2.307, -11.67], [3.066, 7.477, -11.624], [-2.91, 11.233, -9.779], [-5.578, 11.188, -9.739], [-1.669, 8.092, -9.76], [-0.256, 5.981, -9.753], [-0.11, 10.222, -9.738], [-2.489, 4.792, -9.679], [-6.482, 8.892, -9.673], [-4.062, 6.692, -9.706], [-3.088, 13.88, -9.558], [-1.54, 1.838, -9.397], [2.145, 6.021, -9.193], [-5.94, 7.559, -7.705], [2.01, 7.931, -7.719], [-1.915, 3.654, -7.67], [2.07, 4.17, -7.543], [-1.994, 11.023, -7.531], [-1.956, 8.509, -7.435], [-0.022, -0.009, -6.245], [0.023, 3.949, -6.292], [0.046, 7.891, -6.273], [-3.907, 3.852, -6.307], [-3.95, 7.853, -6.281], [-3.86, 11.748, -6.192], [0.0, 1.96, -4.852], [0.0, 5.881, -4.852], [0.0, 9.802, -4.852], [-3.921, 5.881, -4.852], [-3.921, 9.802, -4.852], [-3.921, 13.722, -4.852], [-1.96, 13.722, -3.465], [-5.881, 9.802, -3.465], [1.96, 5.881, -3.465], [1.96, 9.802, -3.465], [-1.96, 5.881, -3.465], [-1.96, 9.802, -3.465], [-5.881, 7.841, -2.079], [1.96, 3.921, -2.079], [1.96, 7.841, -2.079], [-1.96, 3.921, -2.079], [-1.96, 7.841, -2.079], [-1.96, 11.762, -2.079], [-3.921, 3.921, -0.693], [-3.921, 7.841, -0.693], [-3.921, 11.762, -0.693], [0.0, 0.0, -0.693], [0.0, 3.921, -0.693], [0.0, 7.841, -0.693], [-3.921, 5.881, 0.693], [-3.921, 9.802, 0.693], [-3.921, 13.722, 0.693], [0.0, 1.96, 0.693], [0.0, 5.881, 0.693], [0.0, 9.802, 0.693], [1.96, 9.802, 2.079], [-1.96, 5.881, 2.079], [-1.96, 9.802, 2.079], [-5.881, 5.881, 2.079], [-5.881, 9.802, 2.079], [1.96, 5.881, 2.079], [-1.96, 3.921, 3.465], [-1.96, 7.841, 3.465], [-1.96, 11.762, 3.465], [-5.881, 7.841, 3.465], [1.96, 3.921, 3.465], [1.96, 7.841, 3.465], [0.0, 0.0, 4.852], [0.0, 3.921, 4.852], [0.0, 7.841, 4.852], [-3.921, 3.921, 4.852], [-3.921, 7.841, 4.852], [-3.921, 11.762, 4.852], [-0.111, 1.97, 6.261], [0.109, 5.856, 6.217], [-0.074, 9.778, 6.307], [-3.846, 5.914, 6.218], [-3.964, 9.783, 6.231], [-3.802, 13.73, 6.249], [-5.979, 9.52, 7.598], [2.074, 6.074, 7.714], [-1.855, 5.804, 7.609], [-1.801, 13.754, 7.723], [-2.053, 2.066, 7.78], [-2.072, 9.872, 7.741], [-2.567, 4.043, 9.18], [-1.024, 7.178, 9.398], [1.887, 7.984, 9.237], [-1.822, 11.828, 9.202], [-6.603, 7.715, 9.312], [-0.173, 3.007, 9.51], [-4.372, 12.928, 9.528], [-4.218, 6.683, 9.558], [-5.232, 10.587, 9.563], [0.843, 5.245, 9.58], [-3.136, 8.807, 9.549], [1.788, 9.785, 11.435], [-1.276, 9.764, 11.461], [-3.89, 4.599, 11.419], [3.4, 7.094, 11.455], [0.451, 7.116, 11.492], [-0.897, 4.586, 11.503], [-2.566, 7.182, 11.571], [-2.87, 12.376, 11.586], [0.81, 1.864, 11.578], [2.074, 4.47, 11.613], [-5.489, 7.164, 11.665], [-4.158, 9.733, 11.68], [0.198, 10.631, 13.034], [0.326, 8.9, 13.038], [1.833, 8.014, 13.078], [-2.3, 3.67, 13.06], [-0.67, 1.046, 13.088], [-1.101, 8.02, 13.091], [-2.427, 5.402, 13.089], [-0.989, 6.283, 13.104], [-1.307, 11.503, 13.096], [-0.791, 2.784, 13.1], [1.953, 6.278, 13.106], [-5.362, 5.393, 13.134], [0.631, 3.658, 13.132], [0.519, 5.398, 13.135], [-2.963, 14.108, 13.154], [-2.732, 10.626, 13.142], [-7.01, 8.003, 13.153], [-3.935, 6.272, 13.156], [-2.61, 8.891, 13.158], [-4.384, 13.238, 13.164], [-4.256, 11.498, 13.17], [-4.047, 8.008, 13.181], [-5.572, 8.881, 13.191], [-5.692, 10.615, 13.191], [1.719, 9.76, 14.711], [0.421, 7.154, 14.725], [-1.193, 9.76, 14.726], [-3.82, 4.52, 14.731], [-0.898, 4.529, 14.731], [3.347, 7.147, 14.747], [-2.507, 7.141, 14.748], [0.728, 1.913, 14.757], [-2.84, 12.367, 14.76], [2.044, 4.532, 14.759], [-5.465, 7.135, 14.77], [-4.146, 9.757, 14.775], [-2.74, 10.625, 16.376], [-1.109, 8.013, 16.364], [0.519, 5.398, 16.366], [-5.687, 10.624, 16.379], [-4.049, 8.011, 16.379], [-2.418, 5.398, 16.362], [-0.79, 2.783, 16.362], [-6.995, 8.01, 16.376], [-5.356, 5.396, 16.375], [0.197, 10.625, 16.359], [1.826, 8.012, 16.362], [-4.38, 13.238, 16.377], [-2.618, 8.89, 16.372], [-0.988, 6.276, 16.362], [0.64, 3.661, 16.37], [-5.564, 8.888, 16.382], [-3.927, 6.275, 16.373], [-2.296, 3.661, 16.36], [-0.667, 1.048, 16.367], [-2.951, 14.115, 16.379], [-1.312, 11.503, 16.368], [0.32, 8.89, 16.357], [1.948, 6.276, 16.367], [-4.256, 11.502, 16.381], [-4.15, 9.757, 17.997], [-2.519, 7.143, 17.99], [-0.889, 4.53, 17.984], [0.747, 1.916, 17.991], [-5.458, 7.143, 17.997], [-3.826, 4.528, 17.988], [1.725, 9.758, 17.982], [3.361, 7.143, 17.99], [-2.843, 12.37, 17.996], [-1.211, 9.757, 17.989], [0.42, 7.144, 17.982], [2.055, 4.529, 17.992], [-2.744, 10.624, 19.618], [-1.112, 8.01, 19.605], [0.524, 5.397, 19.601], [-5.68, 10.626, 19.612], [-4.051, 8.012, 19.617], [-2.421, 5.397, 19.604], [-0.784, 2.784, 19.598], [-6.988, 8.013, 19.608], [-5.358, 5.398, 19.615], [0.194, 10.624, 19.606], [1.831, 8.011, 19.6], [-4.374, 13.238, 19.61], [-2.622, 8.889, 19.612], [-0.991, 6.274, 19.602], [0.647, 3.661, 19.605], [-5.558, 8.891, 19.617], [-3.929, 6.276, 19.613], [-2.298, 3.661, 19.602], [-0.66, 1.049, 19.603], [-2.945, 14.117, 19.615], [-1.316, 11.503, 19.613], [0.317, 8.888, 19.6], [1.954, 6.274, 19.602], [-4.251, 11.504, 19.616]]}, "structure_relaxed_in_r2scan": {"lattice_angstrom": [[3.921, 7.841, 0.0], [-7.841, 7.841, 0.0], [0.684, -5.566, 36.217]], "species": ["Ti", "Ti", "Ti", "Ti", "Ti", "Ti", "Ti", "Ti", "Ti", "Ti", "Ti", "Ti", "B", "B", "B", "B", "B", "B", "B", "B", "B", "B", "B", "B", "B", "B", "B", "B", "B", "B", "B", "B", "B", "B", "B", "B", "Ti", "Ti", "Ti", "Ti", "Ti", "Ti", "Ti", "Ti", "Ti", "Ti", "Ti", "Ti", "Si", "Si", "Si", "Ge", "Ge", "Si", "Ge", "Ge", "Ge", "Si", "Si", "Ge", "Ge", "Ge", "Ge", "Ge", "Ge", "Si", "Si", "Si", "Si", "Si", "Si", "Ge", "Ge", "Ge", "Ge", "Ge", "Ge", "Si", "Si", "Si", "Si", "Si", "Si", "Ge", "Ge", "Ge", "Ge", "Ge", "Ge", "Si", "Si", "Si", "Si", "Si", "Si", "Ge", "Ge", "Ge", "Ge", "Ge", "Ge", "Si", "Si", "Si", "Si", "Si", "Si", "Ge", "Ge", "Ge", "Ge", "Ge", "Ge", "Si", "Si", "Si", "Si", "Si", "Si", "Ge", "Ge", "Ge", "Ge", "Ge", "Ge", "Si", "Si", "Si", "Si", "Si", "Si", "Ge", "Ge", "Ge", "Ge", "Ge", "Ge", "Si", "Si", "Ge", "Si", "Si", "Ti", "Ti", "Ti", "Ti", "Ti", "Ti", "Ti", "Ti", "Ti", "Ti", "Ti", "Ti", "B", "B", "B", "B", "B", "B", "B", "B", "B", "B", "B", "B", "B", "B", "B", "B", "B", "B", "B", "B", "B", "B", "B", "B", "Ti", "Ti", "Ti", "Ti", "Ti", "Ti", "Ti", "Ti", "Ti", "Ti", "Ti", "Ti", "B", "B", "B", "B", "B", "B", "B", "B", "B", "B", "B", "B", "B", "B", "B", "B", "B", "B", "B", "B", "B", "B", "B", "B", "Ti", "Ti", "Ti", "Ti", "Ti", "Ti", "Ti", "Ti", "Ti", "Ti", "Ti", "Ti", "B", "B", "B", "B", "B", "B", "B", "B", "B", "B", "B", "B", "B", "B", "B", "B", "B", "B", "B", "B", "B", "B", "B", "B"], "cartesian_positions_angstrom": [[-2.873, 7.484, -14.973], [-1.564, 10.097, -14.972], [-1.227, 4.871, -14.969], [-4.178, 4.865, -14.974], [0.083, 7.491, -14.964], [-4.511, 10.099, -14.951], [-3.204, 12.71, -14.95], [1.389, 10.096, -14.961], [-5.817, 7.482, -14.95], [1.712, 4.877, -14.94], [0.406, 2.257, -14.941], [3.018, 7.488, -14.936], [-1.455, 8.355, -13.378], [-3.104, 10.961, -13.339], [-4.282, 6.6, -13.365], [0.186, 5.757, -13.345], [-1.332, 6.62, -13.36], [-2.98, 9.229, -13.343], [-2.648, 4.001, -13.368], [-2.771, 5.729, -13.362], [-4.408, 8.347, -13.334], [-0.156, 10.966, -13.35], [-1.668, 11.836, -13.337], [-1.787, 13.567, -13.331], [-0.022, 9.238, -13.348], [0.31, 4.013, -13.31], [-1.118, 3.126, -13.332], [-4.614, 11.842, -13.299], [1.808, 3.123, -13.289], [-5.914, 9.231, -13.295], [-3.301, 14.456, -13.309], [1.496, 8.365, -13.304], [1.613, 6.64, -13.286], [-0.992, 1.392, -13.292], [3.108, 5.744, -13.281], [0.502, 0.508, -13.28], [-2.877, 7.469, -11.85], [-1.237, 4.876, -11.848], [-3.184, 12.69, -11.767], [0.031, 7.547, -11.773], [-1.571, 10.062, -11.791], [-5.766, 7.423, -11.768], [1.393, 10.144, -11.788], [-4.472, 10.07, -11.694], [1.652, 4.942, -11.685], [-4.154, 4.833, -11.724], [0.376, 2.297, -11.654], [3.052, 7.478, -11.612], [-2.781, 11.164, -9.761], [-5.591, 11.193, -9.724], [-1.651, 8.183, -9.756], [-0.297, 5.988, -9.717], [-0.098, 10.231, -9.698], [-2.547, 4.797, -9.665], [-6.507, 8.884, -9.663], [-4.099, 6.726, -9.706], [-2.895, 13.902, -9.541], [-1.514, 1.917, -9.384], [2.07, 5.986, -9.187], [-5.977, 7.638, -7.636], [2.033, 7.947, -7.772], [-1.934, 3.685, -7.659], [2.066, 4.158, -7.528], [-1.996, 11.034, -7.476], [-1.932, 8.51, -7.43], [-0.061, -0.012, -6.229], [0.02, 3.953, -6.284], [0.068, 7.88, -6.274], [-3.905, 3.868, -6.278], [-3.939, 7.846, -6.289], [-3.867, 11.75, -6.179], [0.0, 1.96, -4.852], [0.0, 5.881, -4.852], [0.0, 9.802, -4.852], [-3.921, 5.881, -4.852], [-3.921, 9.802, -4.852], [-3.921, 13.722, -4.852], [-1.96, 13.722, -3.465], [-5.881, 9.802, -3.465], [1.96, 5.881, -3.465], [1.96, 9.802, -3.465], [-1.96, 5.881, -3.465], [-1.96, 9.802, -3.465], [-5.881, 7.841, -2.079], [1.96, 3.921, -2.079], [1.96, 7.841, -2.079], [-1.96, 3.921, -2.079], [-1.96, 7.841, -2.079], [-1.96, 11.762, -2.079], [-3.921, 3.921, -0.693], [-3.921, 7.841, -0.693], [-3.921, 11.762, -0.693], [0.0, 0.0, -0.693], [0.0, 3.921, -0.693], [0.0, 7.841, -0.693], [-3.921, 5.881, 0.693], [-3.921, 9.802, 0.693], [-3.921, 13.722, 0.693], [0.0, 1.96, 0.693], [0.0, 5.881, 0.693], [0.0, 9.802, 0.693], [1.96, 9.802, 2.079], [-1.96, 5.881, 2.079], [-1.96, 9.802, 2.079], [-5.881, 5.881, 2.079], [-5.881, 9.802, 2.079], [1.96, 5.881, 2.079], [-1.96, 3.921, 3.465], [-1.96, 7.841, 3.465], [-1.96, 11.762, 3.465], [-5.881, 7.841, 3.465], [1.96, 3.921, 3.465], [1.96, 7.841, 3.465], [0.0, 0.0, 4.852], [0.0, 3.921, 4.852], [0.0, 7.841, 4.852], [-3.921, 3.921, 4.852], [-3.921, 7.841, 4.852], [-3.921, 11.762, 4.852], [-0.071, 1.964, 6.28], [0.042, 5.874, 6.204], [-0.044, 9.787, 6.324], [-3.905, 5.92, 6.233], [-3.94, 9.784, 6.221], [-3.887, 13.715, 6.215], [-5.917, 9.46, 7.582], [1.998, 6.097, 7.635], [-1.906, 5.892, 7.623], [-1.937, 13.661, 7.64], [-2.011, 2.115, 7.8], [-2.052, 9.819, 7.751], [-2.525, 4.136, 9.201], [-1.003, 7.359, 9.361], [1.897, 7.989, 9.238], [-1.842, 11.79, 9.231], [-6.479, 7.583, 9.256], [-0.145, 3.047, 9.498], [-4.299, 12.875, 9.53], [-4.128, 6.561, 9.577], [-5.274, 10.575, 9.547], [0.92, 5.309, 9.556], [-3.187, 8.75, 9.565], [1.783, 9.776, 11.443], [-1.25, 9.764, 11.468], [-3.867, 4.606, 11.438], [3.415, 7.086, 11.437], [0.453, 7.121, 11.491], [-0.887, 4.57, 11.512], [-2.531, 7.203, 11.584], [-2.838, 12.385, 11.606], [0.804, 1.879, 11.57], [2.086, 4.479, 11.615], [-5.448, 7.168, 11.648], [-4.143, 9.759, 11.666], [0.213, 10.631, 13.04], [0.341, 8.902, 13.048], [1.842, 8.018, 13.073], [-2.286, 3.671, 13.071], [-0.658, 1.048, 13.078], [-1.084, 8.022, 13.102], [-2.409, 5.404, 13.084], [-0.972, 6.287, 13.103], [-1.285, 11.509, 13.1], [-0.782, 2.786, 13.096], [1.969, 6.282, 13.095], [-5.341, 5.403, 13.132], [0.642, 3.662, 13.131], [0.533, 5.401, 13.12], [-2.946, 14.119, 13.14], [-2.714, 10.634, 13.138], [-6.998, 8.007, 13.13], [-3.913, 6.28, 13.146], [-2.592, 8.9, 13.155], [-4.369, 13.244, 13.15], [-4.243, 11.508, 13.165], [-4.029, 8.017, 13.176], [-5.558, 8.888, 13.168], [-5.68, 10.622, 13.175], [1.734, 9.761, 14.715], [0.437, 7.154, 14.731], [-1.185, 9.768, 14.738], [-3.809, 4.529, 14.736], [-0.883, 4.533, 14.735], [3.364, 7.149, 14.746], [-2.498, 7.148, 14.752], [0.746, 1.913, 14.755], [-2.828, 12.373, 14.764], [2.058, 4.536, 14.761], [-5.451, 7.144, 14.771], [-4.136, 9.763, 14.775], [-2.73, 10.629, 16.383], [-1.098, 8.016, 16.371], [0.53, 5.401, 16.372], [-5.677, 10.628, 16.381], [-4.038, 8.014, 16.385], [-2.408, 5.4, 16.371], [-0.779, 2.786, 16.369], [-6.984, 8.014, 16.381], [-5.346, 5.401, 16.383], [0.208, 10.629, 16.369], [1.837, 8.016, 16.369], [-4.369, 13.243, 16.38], [-2.606, 8.895, 16.378], [-0.975, 6.281, 16.37], [0.653, 3.665, 16.376], [-5.552, 8.893, 16.384], [-3.916, 6.279, 16.378], [-2.283, 3.665, 16.366], [-0.654, 1.052, 16.373], [-2.939, 14.12, 16.384], [-1.3, 11.508, 16.376], [0.332, 8.894, 16.366], [1.961, 6.28, 16.375], [-4.245, 11.508, 16.387], [-4.141, 9.761, 18.013], [-2.509, 7.147, 18.005], [-0.88, 4.533, 17.999], [0.758, 1.918, 18.006], [-5.449, 7.147, 18.011], [-3.817, 4.533, 18.004], [1.736, 9.762, 17.997], [3.37, 7.147, 18.004], [-2.834, 12.374, 18.012], [-1.202, 9.761, 18.004], [0.43, 7.147, 17.998], [2.064, 4.534, 18.006], [-2.736, 10.628, 19.643], [-1.105, 8.013, 19.632], [0.532, 5.4, 19.626], [-5.673, 10.629, 19.634], [-4.042, 8.015, 19.643], [-2.412, 5.4, 19.633], [-0.776, 2.787, 19.624], [-6.98, 8.016, 19.632], [-5.35, 5.401, 19.642], [0.202, 10.627, 19.632], [1.838, 8.014, 19.625], [-4.366, 13.242, 19.631], [-2.612, 8.892, 19.638], [-0.981, 6.278, 19.628], [0.656, 3.666, 19.628], [-5.549, 8.894, 19.642], [-3.919, 6.279, 19.638], [-2.288, 3.666, 19.628], [-0.651, 1.053, 19.628], [-2.935, 14.122, 19.639], [-1.305, 11.507, 19.637], [0.326, 8.892, 19.627], [1.963, 6.279, 19.626], [-4.242, 11.507, 19.642]]}}], "notes_on_the_results": {"notes": ["the search could add or remove atoms at the chemical potentials given, as if from a reservoir, and the interface energy includes what that gained; had the two crystals been their only source, with pure elements left over, the same cells would give 4.00 J/m², or less if those elements reacted in turn"]}, "run_times": ["structure search with the learned potential PET-MAD, 7 runs (168 to 272 atoms): 926 to 1,662 s each on 16 vCPUs (AMD EPYC).", "r²SCAN relaxation in our DFT code, 3 runs (191 to 250 atoms): 168 to 430 s each on 16 vCPUs (AMD EPYC, Intel Xeon).", "r²SCAN single point in our DFT code (211 atoms): 1,405 s on 16 vCPUs (AMD EPYC).", "r²SCAN single point in our DFT code (191 atoms): 161 s on 16 vCPUs (AMD EPYC).", "r²SCAN single point in our DFT code (250 atoms): 222 s on 60 vCPUs (Intel Xeon)."]}